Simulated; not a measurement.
{"formula": "Rb3Cd2Cl4F3", "space_group": "Imm2", "property": "effective masses", "method": {"name": "r²SCAN+rVV10 without spin–orbit coupling or phonons, as the bare bands' conductivity masses, averaged over each edge's carriers at 300 K", "program": "The DFT code and BoltzTraP2 26.3.1", "known_error": "In our tests against HSE06 with spin–orbit coupling, r²SCAN's mean masses were 8% off for the electrons of 12 semiconductors and 13% off for the holes of nine, which were mostly too light."}, "notes": ["A carrier's mass is the harmonic mean over directions.", "The distance to the next band is the least at one k-point, among the states within 0.1 eV of the edge.", "Coordinates of k are in the reciprocal axes of the conventional cell.", "The remaining notes are on the crystal's structure and ground state.", "The gap of a halide in r²SCAN+rVV10 is typically 25 to 35% too narrow, by our tests."], "values": {"electron_mass_mₑ": 0.47, "electron_masses_by_direction_mₑ": {"along c": 0.36, "along a": 0.51, "along b": 0.62}, "electron_density_of_states_mass_mₑ": 0.47, "effective_density_of_conduction_states_at_300_K_per_cm3": 8.1e+18, "conduction_bottom_at": "Γ", "distance_to_the_next_conduction_band_eV": 1.06, "hole_mass_mₑ": 1.7, "hole_masses_by_direction_mₑ": {"along c": 0.59, "along a": 12, "along b": 40}, "hole_density_of_states_mass_mₑ": 4.0, "effective_density_of_valence_states_at_300_K_per_cm3": 2e+20, "valence_top_at": "zone-boundary point k = (0.5, 0, 0.5)", "distance_to_the_next_valence_band_eV": 0.05}, "structure": {"cell": {"a": 4.432, "b": 25.374, "c": 5.209}, "sites": [["Rb", "2a", 0, 0, 0], ["Rb", "4d", 0, 0.1807, 0.1089], ["Cd", "4d", 0, 0.4119, 0.1201], ["Cl", "4d", 0, 0.3085, 0.117], ["Cl", "4d", 0, 0.4123, 0.6289], ["F", "2b", 0, 0.5, 0.1503], ["F", "4d", 0, 0.0874, 0.6518]], "relaxed_in": "r²SCAN+rVV10", "starting_structure": "a calculated one from the Alexandria database"}, "ground_state": {"method": "r²SCAN+rVV10", "program": "dft", "energy_above_hull_meV_per_atom": 40, "magnetic_order": "none"}, "run_times": {"this_property": ["r²SCAN+rVV10 single point with band energies, 6 runs (12 atoms, 35 k-points): from 11 s (bands at 49 k-points) to 45 s (bands at 320 k-points) on 16 vCPUs (Intel Xeon), summing to 2.7 min.", "BoltzTraP2, band interpolation and Boltzmann transport (12 atoms, 6 bands, 542 irreducible k-points): 21 s on 4 vCPUs (AMD EPYC).", "Together these used 44 vCPU-minutes."]}}